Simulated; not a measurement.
{"formula": "Ra2GdUO6", "space_group": "Fm-3m", "property": "effective masses", "method": {"name": "r²SCAN+U without spin–orbit coupling or phonons, as the bare bands' conductivity masses, averaged over each edge's carriers at 300 K", "program": "The DFT code and BoltzTraP2 26.3.1"}, "notes": ["The distance to the next band is the least at one k-point, among the states within 0.1 eV of the edge.", "The masses are averaged over magnetic domains.", "The moments are held in their order, which a real crystal may have lost at 300 K. Another order, even of nearly the same energy, can halve or double a heavy mass.", "Values are capped at 50 mₑ. A heavier mass is only rough, and the interpolation's noise can make it far too light.", "These masses can depend strongly on the U, and with the same U two codes differed by a quarter in one of our tests. Real carriers in such a crystal may hop as small polarons, which are left out.", "In reality an actinide's 5f bands are much changed by spin–orbit coupling and by correlation, which are left out, so the figures for any edge that is made of them are only a rough guide.", "The remaining notes are on the crystal's structure and ground state.", "Nearly all the compounds of Ra from which the hull is built are copies of like elements' compounds, so a missing competing phase is likelier than usual.", "The ground state's moments on uranium are the spins alone, without the orbital moments that spin–orbit coupling brings. The real moments on uranium, and their order, may be quite different, or they may vanish.", "In our tests on UO₂, CeO₂ and CeF₃, the gap in r²SCAN+U was about 1 to 3 eV too narrow (against the measured gaps in Chen and Kaltsoyannis, J. Phys. Chem. C 126, 11426, 2022; Lukens et al., Chemical Science, 2023; and Itoh et al., Journal of Luminescence, 2009).", "With spin–orbit coupling a gap in r²SCAN+U is usually too narrow, so it needn't be nearer the real one than the gap without.", "r²SCAN+U can choose the wrong magnetic order, or give one to a crystal that really has none."], "caution": "Some of these results are doubtful; see the notes after them.", "values": {"electron_mass_mₑ": 5.4, "electron_density_of_states_mass_mₑ": 14, "effective_density_of_conduction_states_at_300_K_per_cm3": 1.3e+21, "distance_to_the_next_conduction_band_of_its_spin_eV": 0.0, "hole_mass_mₑ": "over 50", "hole_density_of_states_mass_mₑ": 31, "effective_density_of_valence_states_at_300_K_per_cm3": 4.3e+21, "distance_to_the_next_valence_band_of_its_spin_eV": 1.24}, "structure": {"cell": {"a": 8.876}, "sites": [["Ra", "8c", 0.25, 0.25, 0.25], ["Gd", "4a", 0, 0, 0], ["U", "4b", 0.5, 0.5, 0.5], ["O", "24e", 0.2572, 0, 0]], "relaxed_in": "r²SCAN+U (U = 1 eV on uranium)", "starting_structure": "a guess, made by putting other elements into another crystal's structure, with its cell estimated from like compounds, by learned potentials and a fit to DFT's volumes"}, "ground_state": {"method": "r²SCAN+U", "program": "dft", "energy_above_hull_meV_per_atom": 0, "magnetic_order": "antiferromagnetic", "kind_of_order_is_decided_in_this_method": false}, "notes_on_the_results": {"notes": ["Two bands of one spin meet at the conduction bottom, to within 5 meV.", "Holes: 580 mₑ in all directions. Their density-of-states mass, with all bands and valleys, is 31.0 mₑ. At the edge's own wavevector, the next band of its spin lies 1.26 eV lower. Among the states within 0.1 eV of the edge, that vertical distance falls to about 1.24 eV.", "The magnetic cell is twice as large as the crystal's primitive cell. That folds the bands, so the next band can be the same one, brought from another wavevector.", "The remaining notes are on the crystal's structure and ground state.", "The magnetic order is undecided, since the lowest states are too close to rank with confidence."], "on_the_method": {"known_error": "We have no test on magnets or on bands as narrow as its electrons' and holes', whose masses depend strongly on the functional and the U, and whose real carriers often hop as small polarons."}}, "run_times": {"this_property": ["r²SCAN+U single point with band energies, 5 runs (20 atoms, 108 k-points, spin-polarised): from 64 s (bands at 1 k-point) to 8.4 min (bands at 320 k-points) on 16 vCPUs (Intel Xeon), summing to 20 min.", "BoltzTraP2, band interpolation and Boltzmann transport (20 atoms, 20 bands, 165 irreducible k-points): 5 s on 4 vCPUs (AMD EPYC).", "Together these used 5.3 vCPU-hours."]}}